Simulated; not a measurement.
{"formula": "CrFe2Rh", "space_group": "Pmm2", "property": "optical response and colour of a metal", "method": {"name": "r²SCAN", "program": "dft", "known_error": "In our tests on 21 metals, its reflectance near 633 nm missed the measured one by 4 percentage points in the median, but by 19 to 28 in copper, TiN and AuAl₂, and in an earlier test by 38 in VN."}, "notes": ["The spectrum is that of independent particles, without local fields or spin–orbit coupling. The free electrons' damping isn't calculated, but taken as 0.1 eV. The transitions between bands are smeared by 0.1 eV, and their lifetimes, which would smooth peaks and dips, are left out.", "A reflectance is a flat surface's at normal incidence, and the colour is that of its mirror reflection in daylight. They and ε are means over polarisations. The film is free-standing and has that mean ε, and the sunlight is AM1.5G. The sphere is far smaller than the wavelength, and a value for a range is a mean over photon energy.", "These are the figures of the magnetic order that is given, and can change much with that order. The plasma energy and colour can be far off if the moments are false.", "The lowest plasmon is taken as the first energy at which ε₁ rises through zero with an ε₂ under 2, or under 5 if that zero is sharp. The strongest peak of energy loss can lie far higher. Over 8 eV ε₁ often grazes zero, so the plasmon can be many eV wide, and another zero could have counted. Its energy hasn't been tested against measurement.", "The remaining notes are on the crystal's structure and ground state.", "r²SCAN puts the magnetic metals Cr, Fe and Co too low in energy beside many of their compounds, so one that has been made can seem unstable, most of all where that element is among its competing phases.", "r²SCAN can give a metal moments that are too large, or that the real one lacks, and can choose the wrong order."], "structure": {"cell": {"a": 2.79, "b": 3.395, "c": 5.444}, "sites": [["Cr", "1a", 0, 0, 0], ["Fe", "1a", 0, 0, 0.4868], ["Fe", "1d", 0.5, 0.5, 0.2426], ["Rh", "1d", 0.5, 0.5, 0.7371]], "relaxed_in": "r²SCAN", "starting_structure": "a calculated one from the Alexandria database"}, "values": {"unscreened_plasma_energy_of_free_electrons_eV": 4.12, "least_unscreened_plasma_energy_over_polarisations_eV": 3.36, "polarisation_of_plasmon_and_onset": "along b", "lowest_plasmon_eV": 12.0, "interband_onset_eV": null, "reflectance_percent": {"450 nm": 59, "550 nm": 61, "633 nm": 61, "650 nm": 61}, "permittivity_at_633_nm": {"ε1": -0.69, "ε2": 30}, "interband_ε2": {"0.5 eV": 63, "0.75 eV": 58, "1 eV": 52, "1.25 eV": 40, "1.5 eV": 36, "2 eV": 30, "3 eV": 20, "5 eV": 7.2}, "plasmonic_quality_−ε1/ε2_at_633_nm": 0.02, "colour_CIELAB": {"L*": 82, "a*": -1, "b*": 1, "C*": 2}, "sunlight_absorbed_by_an_opaque_piece_percent": 36, "daylight_through_a_10_nm_film_percent": 15, "width_of_hyperbolic_range_eV": 0.0, "absorption_of_a_small_sphere_in_water_um2_per_um3": {"400 to 700 nm": 11, "700 to 1350 nm": 3.6}, "mean_interband_ε2_from_800_to_2500_nm": 49}, "ground_state": {"method": "r²SCAN", "program": "dft", "energy_above_hull_meV_per_atom": 167, "magnetic_order": "ferrimagnetic"}, "notes_on_the_results": {"notes": ["The free electrons' plasma energy is 4.12 eV (4.2 along a, 4.7 along b and 3.4 along c). The plasmon is given for light polarised along b, where the crystal conducts best. With the transitions between bands, the lowest plasmon lies at 12.00 eV, where that polarisation's ε₁ rises through zero and ε₂, with the free electrons' part, is 1.7.", "For light polarised along b, the ε₂ of the transitions between bands is already over 1 at 0.3 eV, the lowest energy that is looked at, so no onset is given. A clear window, in which it stays under 1 just above the plasmon, is looked for only where the plasmon lies under 5 eV.", "At 633 nm, by axis, ε is −1.7 + 30i along a, −5.2 + 29i along b and 4.8 + 31i along c. Depending on the polarisation, it reflects 61% along a, 63% along b and 59% along c, a contrast of 4 points.", "The absorption of a small sphere of it in water has no strong, clear peak between 0.5 and 5 eV, but rises to 68 μm² per μm³ by 5 eV. The sphere's plasmon needs ε₁ near −3.5 and a small ε₂.", "From 0.53 eV to 2.25 eV, ε₁ is negative for one polarisation and positive for another. But to count as hyperbolic it has to be larger in size than ε₂ in both, and no such range is 0.05 eV wide. Within that stretch it comes nearest at 1.02 eV, where ε is −19 + 55i along a, −6.8 + 53i along b and 16 + 48i along c."]}, "run_times": {"this_property": ["r²SCAN single point with independent-particle optics (4 atoms, 3,978 k-points, 1,989-point k-mesh for the optics, 73 bands, k·p interpolation between the k-points, spin-polarised): 1.8 min on 16 vCPUs (Intel Xeon)."]}}